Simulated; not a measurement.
{"formula": "Cu2ZnSiS4", "space_group": "Pc", "property": "effective masses", "method": {"name": "r²SCAN without spin–orbit coupling or phonons, as the bare bands' conductivity masses, averaged over each edge's carriers at 300 K", "program": "The DFT code and BoltzTraP2 26.3.1", "known_error": "In our tests against HSE06 with spin–orbit coupling, r²SCAN's mean masses were 8% off for the electrons of 12 semiconductors and 13% off for the holes of nine, which were mostly too light."}, "notes": ["A carrier's mass is the harmonic mean over directions.", "The distance to the next band is the least at one k-point, among the states within 0.1 eV of the edge.", "The remaining notes are on the crystal's structure and ground state.", "r²SCAN puts Cu's and Ag's filled d levels too high, so such a compound's gap is typically 0.6 to 1.1 eV too narrow, and can close."], "structure": {"cell": {"a": 6.111, "b": 6.368, "c": 9.575, "beta": 129.64}, "sites": [["Cu", "2a", 0, 0.154, 0], ["Cu", "2a", 0.2452, 0.3287, 0.7503], ["Zn", "2a", 0.7465, 0.3254, 0.2463], ["Si", "2a", 0.5031, 0.1733, 0.4987], ["S", "2a", 0.1562, 0.1751, 0.503], ["S", "2a", 0.376, 0.3298, 0.2584], ["S", "2a", 0.6206, 0.1424, 0.9944], ["S", "2a", 0.8623, 0.3262, 0.7395]], "relaxed_in": "r²SCAN", "starting_structure": "a calculated one from the Materials Project"}, "values": {"electron_mass_mₑ": 0.25, "electron_masses_by_direction_mₑ": {"at 5° from a": 0.23, "at 5° from the normal to the ab plane": 0.25, "along b": 0.28}, "electron_density_of_states_mass_mₑ": 0.24, "effective_density_of_conduction_states_at_300_K_per_cm3": 3e+18, "conduction_bottom_at": "Γ", "distance_to_the_next_conduction_band_eV": 0.41, "hole_mass_mₑ": 1.6, "hole_masses_by_direction_mₑ": {"along b": 1.1, "at 9° from a": 1.8, "at 9° from the normal to the ab plane": 2.1}, "hole_density_of_states_mass_mₑ": 2.0, "effective_density_of_valence_states_at_300_K_per_cm3": 7.2e+19, "valence_top_at": "Γ", "distance_to_the_next_valence_band_eV": 0.01}, "ground_state": {"method": "r²SCAN", "program": "dft", "energy_above_hull_meV_per_atom": 0, "magnetic_order": "none"}, "run_times": {"this_property": ["r²SCAN single point with band energies, 6 runs (16 atoms, 36 k-points): from 12 s (bands at 77 k-points) to 92 s (bands at 320 k-points) on 16 vCPUs, summing to 5.1 min.", "BoltzTraP2, band interpolation and Boltzmann transport (16 atoms, 7 bands, 656 irreducible k-points): 28 s on 4 vCPUs (Intel Xeon).", "Together these used 83 vCPU-minutes."]}}